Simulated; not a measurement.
{"fragment": "Zn(hfac)", "formula": "ZnC5HO2F6", "abbreviations": {"hfac": "hexafluoroacetylacetonate, C5HO2F6"}, "face": "Rh(111)", "about": "Part of a network of reactions for the thermal atomic layer deposition of Rh on itself. The slab was cut from the crystal at rev-vdW-DF2's lattice (a = 3.811 Å), and is 6.6 Å thick, with its lowest 50% of atoms held. In rev-vdW-DF2's tests of this slab with Cl, CO and an adatom, a finer k-mesh than the energies' moved an energy of adsorption by up to 0.01 eV (0.6%), a wider cell (where the site was the same) by 0.04 eV (2.1%), and more held layers by 0.06 eV (3.0%), where the percentages are of those energies' mean size. The clean slab has no moment in rev-vdW-DF2, but r²SCAN+rVV10 has a magnetic state that is 3 meV an atom lower, which isn't used.", "method": "Plane-wave PAW DFT. rev-vdW-DF2 made the structures and vibrations, from starts that learned potentials proposed, and r²SCAN+rVV10, optB88-vdW and RPBE are single points on those structures. optB88-vdW is close kin to rev-vdW-DF2, so their agreement shows little, and RPBE has no dispersion, so it binds large fragments too weakly. A star marks what is adsorbed. Each fragment is alone in its cell on a clean face, where a film that grows is crowded and rough. Energies are electronic, with no zero-point energy unless they say so. The slab is Rh100, with its lowest 50 atoms held, in a cell of 1.57 nm² by 25 Å, with a dipole correction. Its k-mesh is 2×2 shifted for structures and 3×3 for energies, which are extrapolated from a Gaussian smearing of 0.2 eV. Each energy had a search for lower electronic states. rev-vdW-DF2's also tested for a magnet, and the other methods have spin only where it found one. Free molecules and solids were relaxed in rev-vdW-DF2 too, in cells and meshes of their own, and each method has one cutoff for them and the slab. Atoms count as bonded within 1.22 times the sum of their covalent radii plus 0.1 Å, and hollows of different stacking aren't told apart. Wavenumbers are with the slab held still, so by the reduced mass the stretch of a bond to one of its atoms is too low, by up to about half where that atom is much the lighter.", "search": "The learned potential PET-MAD relaxed 112 starts, which were made by docking it at random sites. It then tried 96 changes to the lowest. Another learned potential relaxed 144 more starts. DFT relaxed 4 of the proposed structures.", "known_errors": ["Against 9 binding energies of H, O and small molecules on Ru, Rh and Ir, derived from measurements, the mean absolute error was 0.33 eV (29% of the mean size) in rev-vdW-DF2, 0.49 (43%) in r²SCAN+rVV10, 0.33 (29%) in optB88-vdW and 0.29 (25%) in RPBE. In rev-vdW-DF2, all of them were too strong. RPBE's error is mostly that of NH₃ and two alkanes, which it binds too weakly or not at all. In rev-vdW-DF2, 7 differences between them of over 0.2 eV (0.61 on average) were 25% off, and 100% had the right sign. So rev-vdW-DF2 missed our pass mark (0.2 eV and 25%, with differences under 50% off and 85% right in sign). Trends between faces are barely tested. No measured case had a halogen, a precursor or a large ligand, or was on Mo or a compound.", "In all 26 whole reactions that were checked against tabulated enthalpies (of metal halides, carbonyls and RuO₄), all four methods put the way from the gaseous precursor to the film too far uphill, by a mean 1.6 to 1.9 eV a molecule (47% to 57% of the mean size). Their spread doesn't show this error, and how it's shared among the steps is unknown.", "A random 75 early fragments were searched again, about three times as hard and from another seed. In rev-vdW-DF2 that found a state over 0.1 eV lower (3% of a mean formation energy) in 6 of them, by at most 0.8 eV. The larger ones among them had had about 50 to 65 starts on PET-MAD, where later ones have 112."], "first_starts_that_became_something_else_on_PET-MAD": {"Zn(CF3C(O)CC(CF3)O)* + H*": 1, "Zn* + hfac*": 1, "Zn(CF3C(O)CHC(CF)O)* + 2 F*": 1}, "formation_energy_eV": {"reaction": "Zn(solid) + 2 H2O(g) + 5 CH4(g) + 6 HF(g) → Zn(hfac)* + 14.5 H2(g)", "rev-vdW-DF2": 7.65, "r²SCAN+rVV10": 7.84, "optB88-vdW": 7.31, "RPBE": 11.34, "range": "4.03 eV, 47% of their mean size (0.53 eV without RPBE)", "signs": "agree"}, "in_rev-vdW-DF2": {"bonded": "Zn to 3 Rh; O to 1 Rh (×2); C to 1 Rh (×3)", "bonds_to_the_slab_Å": {"Zn1–Rh(s)": [2.46, 2.6, 2.85], "O2–Rh(s)": [2.14], "C3–Rh(s)": [2.15], "C4–Rh(s)": [2.16], "C6–Rh(s)": [2.17], "O7–Rh(s)": [2.26]}, "own_bonds_Å": {"Zn1–O2": 2.11, "O2–C3": 1.38, "C3–C4": 1.48, "C4–C6": 1.45, "Zn1–O7": 2.03, "C6–O7": 1.35, "C6–C8": 1.53, "C8–F9": 1.36, "C8–F10": 1.35, "C8–F11": 1.36, "C3–C12": 1.53, "C12–F13": 1.36, "C12–F14": 1.36, "C12–F15": 1.35}, "bader_charge_e": -0.54, "bader_charges_e": {"Zn1": 0.76, "O2": -1.02, "C3": 0.51, "C4": -0.08, "C6": 0.56, "O7": -1.05, "C8": 1.73, "F9": -0.64, "F10": -0.61, "F11": -0.64, "C12": 1.74, "F13": -0.61, "F14": -0.64, "F15": -0.64}, "work_function_eV": {"clean": 5.42, "with_it": 5.45}, "d_band_centre_of_the_bonded_atoms_when_clean_eV": -1.77, "largest_move_of_a_slab_atom_Å": 0.21, "wavenumbers_cm-1": "42 56 60 62 68 79 86 122 144 164 177 192 197 237 257 297 320 338 363 426 456 469 483 509 549 563 612 633 680 726 771 790 889 968 988 1052 1067 1084 1099 1157 1182 1205 1250 1388 3052", "poses_and_their_eV_above_it_on_the_structures_mesh": [["Zn to 3 Rh; C to 1 Rh (×2); O to 1 Rh", -0.01], ["Zn to 3 Rh; O to 1 Rh; C to 1 Rh (×2)", -0.01], ["Zn to 3 Rh; O to 1 Rh (×2); C to 1 Rh (×3)", 0.0], ["Zn to 3 Rh; C to 1 Rh (×2); O to 1 Rh", 0.33]], "structure_Å": "Zn1 0.00 0.00 2.08; O2 -1.96 -0.78 2.01; C3 -3.19 -0.17 2.09; C4 -3.20 1.30 2.18; H5 -4.13 1.72 2.58; C6 -2.07 2.19 2.23; O7 -0.75 1.88 2.24; C8 -2.29 3.46 3.07; F9 -3.55 3.96 2.97; F10 -2.07 3.18 4.38; F11 -1.43 4.46 2.74; C12 -4.04 -0.85 3.17; F13 -3.47 -0.66 4.39; F14 -5.30 -0.34 3.23; F15 -4.15 -2.18 2.99; Rh(s) -1.46 -0.41 -0.04; Rh(s) 1.32 -0.35 0.04; Rh(s) -0.09 2.03 0.09; Rh(s) -4.09 -0.34 0.15; Rh(s) -2.79 2.07 0.19"}, "run_times": ["a search for a fragment's poses with the learned potential PET-MAD (115 atoms): 932 s on 16 vCPUs (AMD EPYC).", "relaxations with a learned potential, and not DFT (115 atoms): 35 s on one shared H100.", "rev-vdW-DF2 relaxation of a slab, 5 runs (100 to 115 atoms): 59 to 699 s each on 16 vCPUs (AMD EPYC, Intel Xeon).", "rev-vdW-DF2 single point on a slab, with a search for lower electronic states, 3 runs (100 to 115 atoms): 37 to 967 s each on 16 vCPUs (AMD EPYC).", "r²SCAN+rVV10 single point on a slab, with a search for lower electronic states, 2 runs (100 to 115 atoms): 352 to 1,076 s each on 16 vCPUs (AMD EPYC, Intel Xeon).", "optB88-vdW single point on a slab, with a search for lower electronic states, 2 runs (100 to 115 atoms): 75 to 178 s each on 16 vCPUs (AMD EPYC, Intel Xeon).", "RPBE single point on a slab, with a search for lower electronic states, 2 runs (100 to 115 atoms): 57 to 136 s each on 16 vCPUs (AMD EPYC, Intel Xeon).", "a run of the DFT code that needed more memory (115 atoms): 951 s on 16 vCPUs (AMD EPYC).", "rev-vdW-DF2 single point on a slab, with a search for lower electronic states (115 atoms): 460 s on 32 vCPUs (AMD EPYC).", "rev-vdW-DF2 force constants of an adsorbate by finite differences in the DFT code, 3 runs (115 atoms): 1,247 to 3,971 s each on 16 vCPUs (AMD EPYC, Intel Xeon)."]}